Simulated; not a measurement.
{"formula": "BaMnF4", "space_group": "I4_1/amd", "property": "relaxed structure and formation energy", "method": {"name": "r²SCAN+U (U = 1.7 eV on Mn)", "program": "dft", "known_error": "On oxides and halides with a U in our tests, it missed measured formation enthalpies by 0.03 eV per atom and volumes by 1% on average. Its competing phases and elements may have used any of our builds. Put on one zero, their energies agreed within 0.13 meV per atom in nine of ten, but about one magnetic run in fifty ended in another state."}, "notes": ["A learned potential took the relaxation's first steps, and DFT finished it. No distortion of lower symmetry was looked for, except any that an order of spins or orbitals brings, so the crystal may be unstable against one.", "The hull is built from a list of measured and predicted phases of these elements, in the same method. Most of those were relaxed by a learned potential and then loosely by DFT, which in a few left the potential's cell as it was.", "The energies of the metals with a U, and of O₂, F₂ and Cl₂, each have a shift that is fitted to measured formation enthalpies.", "In our tests on fluorides of Cr and Co, the method favoured the metal's higher valence by about 0.2 eV per metal atom, which bears on the energy above the hull.", "The formation energy is relative to bcc Ba, Mn's fitted energy and F₂'s fitted energy.", "In our tests on five chlorides and bromides, the gap in r²SCAN with a U was up to 1.5 eV too narrow. We have tested no fluoride, whose gap may be several eV too narrow.", "r²SCAN+U can choose the wrong magnetic order, or give one to a crystal that really has none."], "caution": "Some of these results are doubtful; see the notes after them.", "values": {"formation_energy_eV_per_atom": -3.477, "energy_above_hull_meV_per_atom": 103, "band_gap_eV": 4.06, "gap_is_direct": false, "least_direct_gap_eV": 4.07, "density_g_per_cm3": 3.71, "volume_Å3_per_atom": 20.02, "magnetic_order": "antiferromagnetic", "kind_of_order_is_decided_in_this_method": false, "net_moment_μB_per_formula_unit": 0.0, "dimensions_of_bonding": 3, "is_polar": false, "nearest_neighbours_Å": {"Mn–F": 1.99, "Ba–F": 2.63}, "neighbours": {"Ba": "8 F (4 at 2.63 and 4 at 2.73 Å)", "Mn": "4 F at 1.99 Å [MnF₄ tetrahedron, angles 91 to 119°]", "F": "1 Mn at 1.99 Å and 2 Ba at 2.63 and 2.73 Å"}, "shortest_distances_of_other_pairs_Å": {"Ba–Mn": 3.73}, "lowest_mixture_of_other_formulas": [{"formula": "BaF2", "space_group": "Fm-3m", "share_of_atoms": 0.5, "formation_energy_eV_per_atom": -4.197, "structure_is_from": "the Materials Project"}, {"formula": "MnF2", "space_group": "P4_2/mnm", "share_of_atoms": 0.5, "formation_energy_eV_per_atom": -2.953, "structure_is_from": "the Materials Project"}], "energy_above_that_mixture_meV_per_atom": 98}, "measured": ["Measured on BaMnF4 (Cmc21): density 4.634 g/cm³ (X-ray density).", "Measured on BaMnF4 (Cmc21): density 4.59 g/cm³.", "Measured on BaMnF4 (orthorhombic, Cmc21): density 4.72 g/cm³ (direct measurement).", "Measured on BaMnF4 (Cmc21): volume 15.93 Å³/atom (255 K, diffraction).", "Measured on BaMnF4 (Cmc21): volume 15.93 Å³/atom (245 K, diffraction)."], "structure": {"origin_choice": 2, "cell": {"a": 8.02, "c": 7.469}, "sites": [["Ba", "4a", 0, 0.75, 0.125], ["Mn", "4b", 0, 0.25, 0.375], ["F", "16h", 0, 0.0729, 0.1877]], "relaxed_in": "r²SCAN+U (U = 1.7 eV on Mn)", "before_relaxation": {"source": "a calculated one from the Alexandria database", "space_group": "I4_1/amd", "origin_choice": 2, "cell": {"a": 8.136, "c": 7.563}, "sites": [["Ba", "4a", 0, 0.75, 0.125], ["Mn", "4b", 0, 0.25, 0.375], ["F", "16h", 0, 0.0722, 0.1882]]}}, "notes_on_the_results": {"notes": ["The lowest orders that were compared lie within 1 meV per magnetic atom of each other, so in this method the crystal would order only below about 10 K, if at all, unless other pairs of spins couple more strongly.", "Through its 8 F, Ba shares edges with 4 Ba and 2 Mn, and corners with 4 Mn. Through its 4 F, Mn shares edges with 2 Ba, and corners with 4 Ba.", "The crystal lies 103 meV per atom above another structure of this formula, a measured one (COD 2104461) in space group Cmc2_1. That structure has a formation energy of −3.580 eV per atom and 15.9 Å³ per atom, and is listed with 12 atoms in its primitive cell. On its own mesh of k-points, that structure's gap is 4.2 eV in r²SCAN+U (a full calculation may find another magnetic order, and a gap that differs by about 1 eV).", "The magnetic order is undecided, since the lowest states are too close to rank with confidence.", "The gap depends on the order: in r²SCAN+U and on the same k-points, another state, with a net moment of 5.0 μB per formula unit, has a gap that is 0.26 eV narrower.", "Occupations of the d shells' natural orbitals, out of 1 for each spin, with U = 1.7 eV on Mn: Mn, majority 1.00, 0.99 × 4 and minority 0.07 × 2, 0.04 × 2, 0.03.", "The band gap is indirect, from the zone-boundary point k = (1, 0, 0) to Γ. The least direct gap lies at Γ. Here k is in the reciprocal axes of the conventional cell."]}, "run_times": {"relaxation_and_ground_state": ["The learned potential PET-OMat, first guess at the structure, which DFT may not use (12 atoms): 7 s on 4 vCPUs (Intel Xeon).", "r²SCAN+U single point, 8 runs (spin-polarised): from 8 s (12 atoms, 45 k-points, light settings) to 36 s (12 atoms, 192 k-points) on 4 vCPUs (AMD EPYC), summing to 2.2 min.", "r²SCAN+U single point, 3 runs (24 atoms, spin-polarised, light settings): from 10 s (32 k-points) to 11 s (24 k-points) on 16 vCPUs (AMD EPYC), summing to 32 s.", "r²SCAN+U relaxation (12 atoms, 32 k-points, spin-polarised, 5 steps): 20 s on 4 vCPUs (AMD EPYC).", "r²SCAN+U single point with band energies (12 atoms, 192 k-points, bands at 34 k-points, spin-polarised): 15 s on 16 vCPUs (AMD EPYC).", "r²SCAN+U single point with band energies (12 atoms, 192 k-points, bands at 7 k-points, spin-polarised): 36 s on 4 vCPUs (AMD EPYC).", "Together these used 26 vCPU-minutes."]}}